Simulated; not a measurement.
{"series": "Knocking Mg, kicked with any ligands of its own, off bare MgO(100), along the normal, after a modification (O replaced by 2 Cl)", "what_changes": "the coverage, and with it the site", "about": "These values are gathered from the members' own records, and the series may have further members that aren't given here. A pair of members is compared in the methods that have both. The methods disagree on it if two put it in opposite orders, each by more than any stated margin, and it's otherwise too close to tell if one is within that margin. Signs are counted likewise. A percentage is null where the mean size is within the margin. Agreement between methods doesn't show that they're right.", "quantities": [{"quantity": "the least kick that takes it off, in eV", "methods_and_checks": ["Molecular dynamics in r²SCAN in VASP, on few k-points, with each threshold found to within 3%. Where surfaces are compared, each has one site, chosen for its few bonds to the host, and beside a foreign atom if any is. It needn't be the easiest site. A group's atoms all get the same velocity, and the threshold for a recoil of just one of them could be quite different. A sample was searched again in other functionals. Three thresholds in r²SCAN were checked against electron-beam damage. A threshold's largest part is the energy to free an atom, which was checked by 24 elements' cohesive energies, without zero-point or spin–orbit terms. In r²SCAN those are a mean of 0.36 eV (6%) off, and the differences between elements 0.51 eV (25%), of which 94% have the right sign. The three thresholds meet the marks that were set beforehand, and those differences miss theirs, of 20%. Neither check has a surface of this sort, so it's unchecked."], "members": [{"member": "none: Mg from atom 64, with 5 bonds to O", "r²SCAN": 12.3, "PBEsol": 11.7, "RPBE": 10.8}, {"member": "1 in the cell, or 0.7 per nm²: Mg from atom 65, with 5 bonds to Cl and O", "r²SCAN": 12.2}, {"member": "4 in the cell, or 2.8 per nm²: Mg from atom 73, with 4 bonds to Cl and O", "r²SCAN": 10.6}, {"member": "8 in the cell, or 5.7 per nm²: Mg from atom 94, with 6 bonds to Cl", "note": "It probably has to squeeze past another atom.", "r²SCAN": 11.2}]}, {"quantity": "the frozen removal energy, in eV", "methods_and_checks": ["In VASP, on few k-points. The energy to take the kicked atoms far away with every atom frozen, theirs and the slab's, as single points on the r²SCAN structure. The slab and the free atoms are each neutral, and each the lowest that a few starting spins led to. The other methods start from r²SCAN's electronic states, and only rVV10 has long-range dispersion. Nothing relaxes, so it's more than a desorption energy. It can't be measured."], "members": [{"member": "none: Mg from atom 64, with 5 bonds to O", "r²SCAN": 11.17, "r²SCAN+rVV10": 11.31, "PBEsol": 10.57, "RPBE": 9.47, "HSE06": 11.43}, {"member": "1 in the cell, or 0.7 per nm²: Mg from atom 65, with 5 bonds to Cl and O", "r²SCAN": 10.42, "r²SCAN+rVV10": 10.56, "PBEsol": 9.91, "RPBE": 8.8, "HSE06": 10.59}, {"member": "4 in the cell, or 2.8 per nm²: Mg from atom 73, with 4 bonds to Cl and O", "r²SCAN": 9.84, "r²SCAN+rVV10": 9.94, "PBEsol": 9.3, "RPBE": 8.42, "HSE06": 9.92}, {"member": "8 in the cell, or 5.7 per nm²: Mg from atom 94, with 6 bonds to Cl", "r²SCAN": 9.56, "r²SCAN+rVV10": 9.69, "PBEsol": 8.93, "RPBE": 8.09, "HSE06": 9.9}], "agreement": {"margin": 0.1, "all methods": {"on_each_member's_sign": {"agree": 4, "disagree": 0}, "on_each_pair's_order": {"agree": 5, "disagree": 0, "too_close_to_tell": 1}}, "r²SCAN+rVV10 against r²SCAN": {"on_each_member's_sign": {"agree": 4, "disagree": 0}, "on_each_pair's_order": {"agree": 6, "disagree": 0}, "mean_difference": 0.127, "mean_absolute_difference_as_percent_of_the_mean_size": 1.2, "mean_absolute_difference_in_changes_between_members_as_percent_of_their_mean_size": 2.4}, "PBEsol against r²SCAN": {"on_each_member's_sign": {"agree": 4, "disagree": 0}, "on_each_pair's_order": {"agree": 6, "disagree": 0}, "mean_difference": -0.57, "mean_absolute_difference_as_percent_of_the_mean_size": 5.6, "mean_absolute_difference_in_changes_between_members_as_percent_of_their_mean_size": 7.8}, "RPBE against r²SCAN": {"on_each_member's_sign": {"agree": 4, "disagree": 0}, "on_each_pair's_order": {"agree": 6, "disagree": 0}, "mean_difference": -1.55, "mean_absolute_difference_as_percent_of_the_mean_size": 15.2, "mean_absolute_difference_in_changes_between_members_as_percent_of_their_mean_size": 18.3}, "HSE06 against r²SCAN": {"on_each_member's_sign": {"agree": 4, "disagree": 0}, "on_each_pair's_order": {"agree": 5, "disagree": 0, "too_close_to_tell": 1}, "mean_difference": 0.212, "mean_absolute_difference_as_percent_of_the_mean_size": 2.1, "mean_absolute_difference_in_changes_between_members_as_percent_of_their_mean_size": 16.1}}}]}